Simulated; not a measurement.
{"layers_of": "H", "formula": "H", "series": "Only the coverage changes.", "face": "Al₃Sc(111)", "about": "Part of a network of reactions for the thermal atomic layer deposition of Al3Sc on itself. The slab was cut from the crystal at rev-vdW-DF2's lattice (a = 4.094 Å), and is 7.3 Å thick, with its lowest 50% of atoms held and Al and Sc outermost. In rev-vdW-DF2 it had the lowest surface energy of 9 endings of 5 low-index faces that aren't polar, each in its smallest cell, at chemical potentials midway between those of the film's equilibria with its two neighbouring solids. In rev-vdW-DF2's tests of this slab with Cl, CO and an adatom, a finer k-mesh than the energies' moved an energy of adsorption by up to 0.03 eV (2.3%), a wider cell (where the site was the same) by 0.04 eV (2.8%), and more held layers by 0.11 eV (7.6%), where the percentages are of those energies' mean size.", "method": "Plane-wave PAW DFT in our DFT code. rev-vdW-DF2 made the structures and vibrations, from starts that learned potentials proposed, and r²SCAN+rVV10, optB88-vdW and RPBE are single points on those structures. optB88-vdW is close kin to rev-vdW-DF2, so their agreement shows little. RPBE has no dispersion, so it binds large fragments too weakly, to the slab and to each other. A star marks what is adsorbed. Energies are electronic, with no zero-point energy unless they say so. PET-MAD ran with D3 dispersion. The slab is Al48Sc16, with its lowest 32 atoms held, in a cell of 1.16 nm² by 22.5 Å, with a dipole correction. Its k-mesh is 2×2 shifted for structures and 3×3 shifted for energies, which are extrapolated from a Gaussian smearing of 0.2 eV. Each energy had a search for lower electronic states. rev-vdW-DF2's also tested for a magnet, and the other methods have spin only where it found one. Each layer is the lowest that was found with every copy whole and touching the slab, and with no atom of the slab over about 1.8 Å from its site. It has to repeat with the cell, so an order that doesn't fit is missed. Copies may not come within bonding distance, of about 1.25 single bonds, except by metal, Si or B atoms, or as bare P. Nothing here tests a layer against breaking up, or against a compound of the film.", "known_errors": ["Against 9 binding energies of H, O and small molecules on Ru, Rh and Ir, derived from measurements, the mean absolute error was 0.33 eV (29% of the mean size) in rev-vdW-DF2, 0.49 (43%) in r²SCAN+rVV10, 0.33 (29%) in optB88-vdW and 0.29 (25%) in RPBE. In rev-vdW-DF2, all of them were too strong. RPBE's error is mostly that of NH₃ and two alkanes, which it binds too weakly or not at all. In rev-vdW-DF2, 7 differences between them of over 0.2 eV (0.61 on average) were 25% off, and 100% had the right sign. So rev-vdW-DF2 missed our pass mark (0.2 eV and 25%, with differences under 50% off and 85% right in sign). Trends between faces are barely tested. No measured case had a halogen, a precursor or a large ligand, or was on Mo or a compound.", "Against the 7 densest layers seen in vacuum on Ru and Rh, the mean absolute error was 0.10 of a layer (17% of the mean size) in rev-vdW-DF2, 0.14 (23%) in r²SCAN+rVV10, 0.10 (17%) in optB88-vdW and 0.08 (14%) in RPBE. Ours end where one more molecule binds by under 30 kT, partly at assumed temperatures, and Cl's and Br's were 56% and 31% too dense in rev-vdW-DF2, though slow sticking may limit the measured ones. Against 2 measured falls of binding with coverage on Ru, the mean absolute error was 0.18 eV (41% of the mean size) in rev-vdW-DF2, 0.15 (34%) in r²SCAN+rVV10, 0.18 (40%) in optB88-vdW and 0.07 (16%) in RPBE. So rev-vdW-DF2 met our pass mark (20% in the layers, and 0.2 eV and 50% in the falls). No measured case was of a large ligand, or on Mo or a compound.", "For 42 random fragments and faces, a search twice as long from another seed differed by 0.010 eV a copy on average over 216 counts (4% of their mean change with coverage), and 0.24 at worst, where no atom of the slab had moved by over 0.8 Å. Where one had, it was 0.037 eV a copy on average over 69 counts (11% of their mean change with coverage), and 0.23 at worst.", "In 54 random cases with no spin in the narrower cells, VASP's r²SCAN+rVV10 gave the changes in a copy's mean energy with coverage within 0.011 eV of this program's on average (2.4% of their mean size), and 0.05 eV at worst."], "search": "At each count the learned potential PET-MAD began 64 to 96 relaxations, of ordered and random arrangements and of changes to the lowest. Another learned potential also ranked the lowest, with short anneals. DFT relaxed up to 4 of each count, and a lower one may exist.", "reaction": "½ H2(g) → H*", "how_to_read": "A further copy's energy is the mean for those added since the row before. Structures have z from the clean slab's highest atom. Only the last listed copy vibrates, with everything else still, and it needn't be a typical one.", "clean_face_in_rev-vdW-DF2": {"sides_Å": [[11.58, 0.0], [-5.79, 10.03]], "repeats_of_its_smallest_cell": 4, "work_function_eV": 4.43, "highest_atoms_Å": "Sc 0.00 0.00 -0.20; Sc -2.90 5.02 -0.20; Sc 5.79 0.00 -0.20; Sc 2.89 5.02 -0.20; Al -2.90 10.00 -0.02; Al -0.01 4.99 -0.02; Al 2.89 10.00 -0.02; Al 5.78 4.99 -0.02; Al 1.43 2.52 0.00; Al -1.46 7.53 0.00; Al 7.22 2.52 0.00; Al 4.33 7.53 0.00; Al -1.43 2.53 -0.02; Al -4.32 7.54 -0.02; Al 4.36 2.53 -0.02; Al 1.47 7.54 -0.02"}, "layers": [{"copies": 1, "per_nm²": 0.9, "each_further_copy_eV": {"rev-vdW-DF2": -0.43, "r²SCAN+rVV10": -0.51, "optB88-vdW": -0.43, "RPBE": -0.3, "range": "0.21 eV, 50% of their mean size (0.08 eV without RPBE)", "signs": "agree"}, "in_rev-vdW-DF2": {"copies_by_their_bonds": {"H to 2 Al and 1 Sc": 1}, "bonds_to_the_slab_Å": {"H–Al": "1.89 to 1.90", "H–Sc": "2.03"}, "mean_bader_charge_e": -0.86, "work_function_eV": 4.4, "largest_move_of_a_slab_atom_Å": 0.08, "the_last_copy's_wavenumbers_cm-1": "660 855 1078", "structure_Å": "H 7.35 0.89 0.82"}}, {"copies": 4, "per_nm²": 3.4, "each_further_copy_eV": {"rev-vdW-DF2": -0.39, "r²SCAN+rVV10": -0.46, "optB88-vdW": -0.38, "RPBE": -0.26, "range": "0.20 eV, 54% of their mean size (0.08 eV without RPBE)", "signs": "agree"}, "mean_of_all_copies_eV": {"rev-vdW-DF2": -0.4, "r²SCAN+rVV10": -0.47, "optB88-vdW": -0.4, "RPBE": -0.27}, "in_rev-vdW-DF2": {"copies_by_their_bonds": {"H to 2 Al and 1 Sc": 4}, "bonds_to_the_slab_Å": {"H–Al": "1.88 to 1.92", "H–Sc": "2.03"}, "to_the_nearest_other_copy_Å": "5.02", "mean_bader_charge_e": -0.85, "work_function_eV": 4.31, "largest_move_of_a_slab_atom_Å": 0.1, "the_last_copy's_wavenumbers_cm-1": "604 868 1064", "structure_Å": "H 7.34 0.91 0.85; H 5.78 8.24 0.85; H -1.35 5.92 0.85; H 2.89 3.22 0.85"}}, {"copies": 8, "per_nm²": 6.9, "each_further_copy_eV": {"rev-vdW-DF2": -0.29, "r²SCAN+rVV10": -0.36, "optB88-vdW": -0.28, "RPBE": -0.15, "range": "0.21 eV, 78% of their mean size (0.08 eV without RPBE)", "signs": "agree"}, "mean_of_all_copies_eV": {"rev-vdW-DF2": -0.34, "r²SCAN+rVV10": -0.42, "optB88-vdW": -0.34, "RPBE": -0.21}, "in_rev-vdW-DF2": {"copies_by_their_bonds": {"H to 2 Al and 1 Sc": 8}, "bonds_to_the_slab_Å": {"H–Al": "1.85 to 2.01", "H–Sc": "2.04 to 2.06"}, "to_the_nearest_other_copy_Å": "2.55 to 2.58", "mean_bader_charge_e": -0.83, "work_function_eV": 4.21, "largest_move_of_a_slab_atom_Å": 0.16, "the_last_copy's_wavenumbers_cm-1": "527 907 1032", "structure_Å": "H 8.70 3.21 0.88; H 1.53 1.02 0.88; H 2.86 3.23 0.87; H 4.50 5.84 0.89; H 1.40 6.01 0.89; H 7.05 5.82 0.89; H 0.08 8.21 0.86; H 4.29 11.07 0.89"}}, {"copies": 12, "per_nm²": 10.3, "each_further_copy_eV": {"rev-vdW-DF2": -0.13, "r²SCAN+rVV10": -0.2, "optB88-vdW": -0.13, "RPBE": 0.0, "range": "0.20 eV, 174% of their mean size (0.07 eV without RPBE)", "signs": "too near zero to tell"}, "mean_of_all_copies_eV": {"rev-vdW-DF2": -0.27, "r²SCAN+rVV10": -0.34, "optB88-vdW": -0.27, "RPBE": -0.14}, "in_rev-vdW-DF2": {"copies_by_their_bonds": {"H to 2 Al and 1 Sc": 12}, "bonds_to_the_slab_Å": {"H–Al": "1.92 to 1.94", "H–Sc": "2.08"}, "to_the_nearest_other_copy_Å": "2.63 to 2.64", "mean_bader_charge_e": -0.83, "work_function_eV": 4.08, "largest_move_of_a_slab_atom_Å": 0.15, "the_last_copy's_wavenumbers_cm-1": "500 852 993", "structure_Å": "H -0.01 8.22 0.90; H 2.90 3.20 0.90; H 4.46 5.93 0.90; H 1.57 0.91 0.90; H 8.68 3.20 0.90; H 7.36 0.91 0.90; H 9.99 0.92 0.90; H 4.20 0.92 0.90; H 5.78 8.22 0.90; H 7.10 5.93 0.90; H 1.31 5.93 0.90; H -1.33 5.93 0.90"}}, {"copies": 16, "per_nm²": 13.8, "each_further_copy_eV": {"rev-vdW-DF2": -0.05, "r²SCAN+rVV10": -0.07, "optB88-vdW": -0.08, "RPBE": 0.11, "range": "0.19 eV, of values near zero (0.03 eV without RPBE)", "signs": "differ, but only by RPBE's"}, "mean_of_all_copies_eV": {"rev-vdW-DF2": -0.22, "r²SCAN+rVV10": -0.28, "optB88-vdW": -0.22, "RPBE": -0.08}, "in_rev-vdW-DF2": {"copies_by_their_bonds": {"H to 2 Al and 1 Sc": 8, "H to 1 Al and 1 Sc": 8}, "bonds_to_the_slab_Å": {"H–Al": "1.70 to 1.99", "H–Sc": "2.03 to 2.08"}, "to_the_nearest_other_copy_Å": "2.20 to 2.51", "mean_bader_charge_e": -0.77, "work_function_eV": 4.25, "largest_move_of_a_slab_atom_Å": 0.36, "the_last_copy_is_bonded": "H to 1 Al and 1 Sc", "the_last_copy's_wavenumbers_cm-1": "410 1017 1294", "structure_Å": "H -1.26 5.99 0.77; H 1.64 0.97 0.77; H 7.59 -0.21 1.12; H 6.49 1.69 1.11; H 1.26 5.91 0.82; H -5.07 8.58 1.16; H 3.59 6.70 1.11; H -2.18 3.57 1.16; H 7.08 4.10 0.79; H 2.85 3.17 0.81; H 4.19 9.11 0.78; H -0.93 1.36 1.15; H 4.69 4.81 1.12; H -0.04 8.18 0.81; H 4.15 0.89 0.82; H -3.83 6.37 1.15"}}, {"copies": 20, "per_nm²": 17.2, "each_further_copy_eV": {"rev-vdW-DF2": 0.3, "r²SCAN+rVV10": 0.28, "optB88-vdW": 0.27, "RPBE": 0.46, "range": "0.19 eV, 58% of their mean size (0.03 eV without RPBE)", "signs": "agree"}, "mean_of_all_copies_eV": {"rev-vdW-DF2": -0.11, "r²SCAN+rVV10": -0.17, "optB88-vdW": -0.12, "RPBE": 0.03}, "in_rev-vdW-DF2": {"copies_by_their_bonds": {"H to 1 Al and 1 Sc": 14, "H to 2 Al and 1 Sc": 5, "H to 3 Al and 1 Sc": 1}, "bonds_to_the_slab_Å": {"H–Al": "1.67 to 1.95", "H–Sc": "1.92 to 2.05"}, "to_the_nearest_other_copy_Å": "1.99 to 2.44", "work_function_eV": 4.11, "largest_move_of_a_slab_atom_Å": 0.53, "the_last_copy_is_bonded": "H to 3 Al and 1 Sc", "the_last_copy's_wavenumbers_cm-1": "807 974 1374", "structure_Å": "H -1.28 5.67 0.82; H 1.15 5.42 0.92; H 1.03 8.19 1.11; H -1.06 8.26 1.13; H 2.90 6.66 0.72; H 7.55 0.25 1.02; H 1.86 3.23 1.11; H -1.83 3.30 1.10; H 4.11 0.41 0.91; H 7.15 5.72 0.74; H 5.85 1.64 0.70; H 0.05 1.67 0.71; H -4.82 8.20 1.08; H 4.77 8.24 1.03; H 4.70 5.32 0.95; H 9.90 0.50 0.89; H 3.95 3.19 1.12; H 1.75 0.29 0.98; H 7.56 3.37 1.06; H 5.73 6.72 -0.59"}}, {"copies": 24, "per_nm²": 20.7, "mean_of_all_copies_eV": {"rev-vdW-DF2": -0.07, "r²SCAN+rVV10": -0.11, "optB88-vdW": -0.08, "RPBE": 0.08}, "in_rev-vdW-DF2": {"copies_by_their_bonds": {"H to 1 Al and 1 Sc": 11, "H to 2 Al and 1 Sc": 7, "H to 3 Al and 1 Sc": 2, "H to 1 Al and 2 Sc": 1, "H to 2 Al": 1, "H to 3 Al": 1, "H to 1 Al": 1}, "bonds_to_the_slab_Å": {"H–Al": "1.59 to 2.00", "H–Sc": "1.91 to 2.14"}, "to_the_nearest_other_copy_Å": "1.95 to 2.70", "copies_under_a_slab_atom": 6, "work_function_eV": 4.31, "largest_move_of_a_slab_atom_Å": 1.67, "the_last_copy_is_bonded": "H to 2 Al and 1 Sc", "the_last_copy's_wavenumbers_cm-1": "544 892 1389", "structure_Å": "H 9.75 0.21 1.17; H 7.64 3.49 1.11; H -0.42 8.12 1.08; H 4.34 0.64 0.77; H 4.64 8.17 1.03; H 9.83 3.62 1.02; H 0.97 8.23 -1.33; H 0.07 6.67 -0.56; H -0.13 1.75 0.76; H 0.39 5.72 1.40; H 3.83 3.23 1.02; H 2.84 1.68 -0.55; H 7.07 5.80 0.74; H 4.58 5.57 0.78; H -1.67 6.00 0.82; H -2.81 8.32 0.76; H 5.70 6.80 -0.67; H 1.83 3.38 1.05; H 6.62 8.28 1.06; H 1.71 0.36 0.94; H 1.75 8.77 0.69; H 7.19 0.95 0.98; H 1.37 7.54 3.14; H 8.34 -3.42 0.84"}}, {"copies": 27, "per_nm²": 23.2, "mean_of_all_copies_eV": {"rev-vdW-DF2": 0.02, "r²SCAN+rVV10": -0.03, "optB88-vdW": 0.01, "RPBE": 0.18}, "in_rev-vdW-DF2": {"copies_by_their_bonds": {"H to 1 Al and 1 Sc": 14, "H to 2 Al and 1 Sc": 6, "H to 3 Al": 3, "H to 3 Al and 1 Sc": 3, "H to 1 Sc": 1}, "bonds_to_the_slab_Å": {"H–Al": "1.62 to 1.99", "H–Sc": "1.84 to 2.06"}, "to_the_nearest_other_copy_Å": "1.89 to 2.19", "copies_under_a_slab_atom": 3, "mean_bader_charge_e": -0.76, "work_function_eV": 4.47, "largest_move_of_a_slab_atom_Å": 0.45, "the_last_copy_is_bonded": "H to 1 Al and 1 Sc", "the_last_copy's_wavenumbers_cm-1": "727 962 1400", "structure_Å": "H 7.28 6.21 0.68; H 0.71 8.48 1.08; H 1.72 6.38 1.02; H 9.06 3.26 0.73; H 2.06 -0.02 1.07; H 6.22 8.26 0.74; H -0.11 3.33 0.36; H 1.44 4.37 0.90; H 5.79 6.65 -0.68; H 4.47 1.15 0.73; H 2.83 8.31 -0.19; H 2.05 10.09 0.95; H 4.83 5.15 1.13; H 2.80 1.59 -0.63; H 3.01 5.11 2.01; H 10.32 1.25 0.73; H 8.60 1.70 -0.65; H 3.91 6.83 1.06; H 6.80 1.63 1.13; H 1.10 1.71 1.06; H 3.21 3.28 0.75; H 5.63 3.29 0.55; H 4.44 9.27 0.86; H 7.31 4.21 1.10; H -1.39 9.06 0.82; H -2.15 6.76 1.09; H -1.05 5.03 1.15"}}], "denser_layers": "The search stopped at our limit of 24 copies a nm². The last rows may lie past any real saturation.", "lower_structures": ["In rev-vdW-DF2, with 24 in the cell, a start in which one of the slab's atoms left its site ended 0.30 eV a cell lower, so that layer is at best metastable."], "whether_the_methods_agree_on_further_copies": {"margin_eV": 0.05, "on_each_member's_sign": {"agree": 4, "disagree": 1, "too_close_to_tell": 1}, "on_each_pair's_order": {"agree": 14, "disagree": 0, "too_close_to_tell": 1}}, "doubts": ["Some of these results are doubtful; see the notes after them."], "notes_on_the_results": {"doubts": ["With 24 in the cell, atoms of the slab move by up to 1.7 Å, which the listed structures don't show. So those energies include a lifting of atoms or a rebuilding of the face, which wasn't searched for itself. They can lie several eV a cell above the lowest, so no further copy's energy is listed between such a row and the next."]}, "run_times": ["a search for a fragment's layers with the learned potential PET-MAD (91 atoms): 872 s on 16 vCPUs (AMD EPYC).", "anneals by molecular dynamics, and relaxations with a learned potential, and not DFT, 8 runs (65 to 91 atoms): 88 to 127 s each on one shared H100.", "relaxations with a learned potential, and not DFT, 8 runs (65 to 91 atoms): 1 to 3 s each on one shared H100.", "rev-vdW-DF2 relaxation of a slab in our DFT code, 32 runs (64 to 91 atoms): 17 to 171 s each on 16 vCPUs (AMD EPYC).", "rev-vdW-DF2 single point on a slab in our DFT code, with a search for lower electronic states, 10 runs (64 to 91 atoms): 12 to 221 s each on 16 vCPUs (AMD EPYC).", "r²SCAN+rVV10 single point on a slab in our DFT code, with a search for lower electronic states, 9 runs (64 to 91 atoms): 69 to 102 s each on 16 vCPUs (AMD EPYC).", "optB88-vdW single point on a slab in our DFT code, with a search for lower electronic states, 9 runs (64 to 91 atoms): 20 to 40 s each on 16 vCPUs (AMD EPYC).", "RPBE single point on a slab in our DFT code, with a search for lower electronic states, 9 runs (64 to 91 atoms): 17 to 28 s each on 16 vCPUs (AMD EPYC).", "rev-vdW-DF2 force constants of an adsorbate by finite differences in our DFT code, 8 runs (65 to 91 atoms): 47 to 65 s each on 16 vCPUs (AMD EPYC)."]}